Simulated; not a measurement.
{"formula": "Ag13Au3", "space_group": "Amm2", "property": "Mössbauer parameters", "of": {"nucleus": "197Au"}, "method": {"name": "r²SCAN", "program": "dft", "known_error": "Those of linear gold(I) were 11 to 38% too small, and those of square-planar gold(III) up to 1.9 mm/s off, most of all where the measured one is near zero."}, "notes": ["Spin–orbit coupling is left out, which can move the gradients at and beside Au. In our tests it moved some heavy elements' by next to nothing, and Bi's in Bi₂Se₃ by over half."], "caution": "Some of these results are doubtful; see the notes after them.", "structure": {"cell": {"a": 8.233, "b": 8.203, "c": 8.208}, "sites": [["Ag", "2a", 0, 0, 0.0004], ["Ag", "2a", 0, 0, 0.5001], ["Ag", "2b", 0.5, 0, 0], ["Ag", "4c", 0.2498, 0, 0.2501], ["Ag", "4d", 0, 0.2496, 0.2502], ["Ag", "4e", 0.5, 0.2497, 0.2497], ["Ag", "8f", 0.2498, 0.2498, 0.0003], ["Au", "2b", 0.5, 0, 0.4987], ["Au", "4c", 0.2495, 0, 0.7507]], "relaxed_in": "r²SCAN", "starting_structure": "a calculated one from the Alexandria database"}, "values": {"sites": {"Au1": {"isomer_shift_mm_per_s": null, "quadrupole_splitting_mm_per_s": 0.25, "Vzz_1e21_V_per_m2": 2.31, "asymmetry": 0.26, "Vzz_axis": "along b"}, "Au2": {"isomer_shift_mm_per_s": null, "quadrupole_splitting_mm_per_s": -0.25}}}, "ground_state": {"method": "r²SCAN", "program": "dft", "energy_above_hull_meV_per_atom": 6, "magnetic_order": "none"}, "notes_on_the_results": {"notes": ["The parameters are for atoms at rest. Velocities are for the γ ray of 77.3 keV. The splitting has the sign of eQVzz, for the ground level's tabulated quadrupole moment Q of +547 mb (Stone, IAEA, INDC(NDS)-0833, 2021). A site's number counts its element's sites in the structure's order.", "At Au1 the isomer shift comes out as +1.06 mm/s.", "At Au1, a coarser mesh of k-points changes the quadrupole splitting by 0.06 mm/s.", "At Au2 the isomer shift comes out as +1.32 mm/s.", "At Au2, a coarser mesh of k-points changes the quadrupole splitting by 0.09 mm/s.", "So its gradient, in 10²¹ V/m², isn't given as a value: Vzz = −2.26 at 13° to its shortest bond (to Ag) and η = 0.53.", "By Löwdin's projections in the DFT code, Au1's d orbitals hold 9.80 electrons, and dxy + dx²−y² − (dxz + dyz)/2 − dz² is 0.00, with z along the axis of Vzz; Au2's d orbitals hold 9.81 electrons, and dxy + dx²−y² − (dxz + dyz)/2 − dz² is 0.00, with z along the axis of Vzz. These counts move charge from anions to cations, so they compare only between sites with like neighbours, and to about 0.03 electron. A positive imbalance makes Vzz more positive, but uneven p orbitals, which aren't counted, often outweigh it.", "The isomer shift is against a source in Pt, from the density at the nucleus by a straight line that is fitted to the measured shifts of 12 sites. It misses those by nearly a fifth of their range, so the shift isn't given as a value."]}, "run_times": {"this_property": ["r²SCAN single point with electric field gradients (16 atoms, 640 k-points): 4.2 min on 4 vCPUs (Intel Xeon).", "r²SCAN single point with electric field gradients on a coarser k-mesh as a check (16 atoms, 360 k-points): 3.4 min on 4 vCPUs (Intel Xeon).", "r²SCAN single point (16 atoms, 360 k-points): 26 s on 16 vCPUs (AMD EPYC).", "Together these used 37 vCPU-minutes."]}}